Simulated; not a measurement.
{"formula": "NiP2O7", "space_group": "P2_1", "property": "magnetic ground state among collinear orders", "method": {"name": "r²SCAN+U (U = 2.4 eV on Ni)", "program": "dft", "known_error": "On oxides and halides with a U in our tests, it told rightly whether a magnet has a net moment or is an antiferromagnet in 158 of 184, missed measured ordered moments by 0.3 μB on average, and gave an order to 10 of 11 that really have none. Its competing phases and elements may have used any of our builds. Put on one zero, their energies agreed within 0.13 meV per atom in nine of ten, but about one magnetic run in fifty ended in another state."}, "notes": ["In a compound of low-spin Fe, Co or Ni without moments, the gap in r²SCAN+U can be too wide as well as too narrow."], "caution": "Some of these results are doubtful; see the notes after them.", "values": {"magnetic_order": "none", "kind_of_order_is_decided_in_this_method": true, "net_moment_μB_per_formula_unit": 0.0}, "structure": {"cell": {"a": 4.621, "b": 7.582, "c": 6.729, "beta": 105.83}, "sites": [["Ni", "2a", 0.2213, 0, 0.2282], ["P", "2a", 0.2255, 0.7323, 0.6005], ["P", "2a", 0.3892, 0.3213, 0.008], ["O", "2a", -0.0584, 0.6932, 0.6678], ["O", "2a", 0.1497, 0.4623, 0.9625], ["O", "2a", 0.1103, 0.8353, 0.4013], ["O", "2a", 0.2825, 0.1308, 0.0108], ["O", "2a", 0.4238, 0.8679, 0.7619], ["O", "2a", 0.4122, 0.5672, 0.5885], ["O", "2a", 0.4019, 0.8119, 0.1335]], "relaxed_in": "r²SCAN+U (U = 2.4 eV on Ni)", "starting_structure": "a calculated one from the Alexandria database"}, "ground_state": {"method": "r²SCAN+U", "program": "dft", "energy_above_hull_meV_per_atom": 193}, "notes_on_the_results": {"notes": ["The crystal's relaxation moved far from the starting structure.", "This is the lowest state found from 19 collinear starts. With the two compared states relaxed and with the full k-points, this state lies 164 meV per Ni below parallel spins."]}}